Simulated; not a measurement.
{"formula": "RbCdInF6", "space_group": "Imma", "property": "refractive index and optical absorption", "method": {"name": "r²SCAN by independent particles, moved to HSE06's gap, without excitons, local fields, phonons or spin–orbit coupling", "program": "dft", "known_error": "In our tests on 54 crystals with direct gaps over 1.2 eV, it missed the refractive index measured below the gap by 3% on average, while Abbe numbers were about a quarter too high, and absorption near the edge was often only half the measured."}, "notes": ["The onsets rest on HSE06's gap, which is too narrow in such halides, and leave out excitons, which lower a real edge and so take back part of that error. In our tests on five, that gap lay from 1.5 eV under the measured edge of absorption to 0.3 above it.", "The remaining notes are on the crystal's structure and ground state.", "The gap of a halide in r²SCAN is typically 25 to 35% too narrow, by our tests."], "values": {"refractive_index_at_long_wavelengths": 1.42, "electronic_permittivity": 2.01, "refractive_index_at_589_nm": 1.43, "refractive_index_at_589_nm_by_polarisation": {"along a": 1.43, "along b": 1.42, "along c": 1.43}, "birefringence_at_long_wavelengths": 0.006, "birefringence_at_589_nm": 0.007, "abbe_number": 71, "onset_of_direct_absorption_at_1_per_μm_eV": 6.64, "onset_above_band_gap_eV": 1.27, "onset_of_direct_absorption_at_10_per_μm_eV": 7.23, "direct_absorption_at_589_nm_per_μm": 0, "efficiency_of_an_ideal_solar_cell_0.5_μm_thick_by_direct_absorption_percent": 0.0}, "structure": {"cell": {"a": 7.651, "b": 7.99, "c": 11.294}, "sites": [["Rb", "4e", 0, 0.25, 0.5858], ["Cd", "4c", 0.25, 0.25, 0.25], ["In", "4a", 0, 0, 0], ["F", "4e", 0, 0.25, 0.3398], ["F", "4e", 0, 0.25, 0.9449], ["F", "16j", 0.1965, 0.0418, 0.1212]], "relaxed_in": "r²SCAN", "starting_structure": "a calculated one from the Alexandria database"}, "ground_state": {"method": "r²SCAN", "program": "dft", "energy_above_hull_meV_per_atom": 56, "magnetic_order": "none"}, "notes_on_the_results": {"notes": ["Every transition is moved up by 1.28 eV, which makes the least direct gap 5.37 eV, as in HSE06. That is also its band gap.", "The transition across r²SCAN's least direct gap, at Γ, is forbidden or nearly so: its Kane energy 2|p|²/m is under 0.01 eV. The first transition at that point whose mean Kane energy is 1 eV or more lies 1.55 eV higher.", "Direct absorption that is under 1 per μm, but can still matter in a thick piece, begins at the least direct gap of 5.37 eV.", "The polarisations' onsets lie close together: their spread, from where one reaches 1 per μm to where all do, is 0.07 eV.", "Up to 12 eV, the mean ε₂, smoothed by 0.1 eV, has a peak of 0.87 at 8.3 eV."]}, "run_times": {"this_property": ["HSE06 single point with band energies (18 atoms, 16 k-points, bands at 2 k-points): 22 s on 16 vCPUs (Intel Xeon).", "r²SCAN single point with independent-particle optics (18 atoms, 48 k-points, 152 bands, k·p interpolation between the k-points): 2.2 min on 4 vCPUs (Intel Xeon).", "r²SCAN single point with independent-particle optics (18 atoms, 48 k-points, 1 k-point for the optics, 36 empty bands): 40 s on 4 vCPUs (Intel Xeon).", "Together these used 17 vCPU-minutes."]}}